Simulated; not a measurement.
{"material": "amorphous SiO₂/largely crystalline HfO₂ with an oxide layer of 50% Ba and 50% Tl, at 10.9×10¹⁴ cations/cm²", "family": "thinner and thicker dipole layers between amorphous silica and largely crystalline hafnia", "design": {"dopant": "Tl", "codopant": "Ba", "share": 50, "cations": 12}, "added_cations_1e14_per_cm2": {"Ba": 5.44, "Tl": 5.44}, "method": "Learned potentials made this structure. NEP89 quenched the two films, and PET-MAD relaxed them, and then, with every mass set to 25 u, melted the middle of the stack at 5000 K, held it at 3200 K for 4.5 ps, cooled it to 1400 K in 9 ps and then to 100 K, and relaxed it. r²SCAN at 500 eV (PAW, Γ point, dipole correction) then relaxed it for up to 12 steps, towards 0.12 eV/Å. Atoms tagged 0 stayed where the potentials put them, and those tagged 2 moved as one body. The undoped stacks' and crystalline oxides' values were calculated beforehand in the DFT code, with the same PAW files. A threshold shift is the vacuum step of a blank, which is the same stack with a layer of HfO₂, less this stack's. The blank's layer has as many cations as this one. What HSE06 adds to the blank is taken from a blank with eight. No cell was tested for whether bonds still join the silica to the hafnia.", "check_against_measurements": "At this dose the method failed its check. With La, Al and Y, mean shifts from the blank were 0.37 V off, where predicting no shift gives 0.29, though the three came out in the measured order. From the stack with no layer, which wasn't the check's zero, they were 0.20 V off. The measured values were interpolated or scaled from other doses, and the other elements and quantities are unchecked at this one. No measured shift was compared for Ba. No measured shift was compared for Tl.", "limits": "There is no silicon channel, gate metal or fixed charge, and the layer was put at the interface by hand. The potentials have no explicit long-range electrostatics. PET-MAD's energies favour large dipoles more than r²SCAN's do, so it probably exaggerates differences between layers. The slab's free faces can set its gap. The melt's height is fixed by an assumed volume for each oxide, which the added thickness mostly repeats.", "note": "This is one small glass. Its step scatters from glass to glass by 0.6 to 1.2 V, depending on the layer, so only the mean of many is a prediction. A state's shares are as the DFT code divides it among the atoms, and another division would give other shares.", "zero_of_the_shifts": "The blank only adds HfO₂ to HfO₂, which should shift nothing, yet its vacuum step lies 0.41 ± 0.05 V from that of the stack with no layer, for an unknown cause. So the zero of these shifts is unsure by about that much, and those from the blank were mostly more negative than the measured ones.", "threshold_shift_of_all_cells_V": {"mean": -1.543, "standard_error": 0.081, "cells": 124, "mean_from_the_stack_with_no_layer": -1.138}, "r2SCAN": {"vacuum_step_hafnia_less_silica_eV": -0.417, "slab_gap_eV": 2.743, "highest_filled_state_shares": {"Si": 0.01, "O": 0.64, "Hf": 0.02, "Ba": 0.02, "Tl": 0.32}, "lowest_empty_state_shares": {"Si": 0.01, "O": 0.26, "Hf": 0.02, "Ba": 0.05, "Tl": 0.66}, "threshold_shift_V": -1.309, "largest_force_left_eV_per_angstrom": 0.112, "dopants": {"Ba": {"effective_coordination_number": 5.54, "oxygen_bond_angstrom": 2.685, "share_of_its_oxygens_on_Si": 0.44, "share_of_its_oxygens_on_Hf": 0.67}, "Tl": {"effective_coordination_number": 3.05, "oxygen_bond_angstrom": 2.557, "share_of_its_oxygens_on_Si": 0.79, "share_of_its_oxygens_on_Hf": 0.37}}, "Si_O_Si_bridges": 40, "oxygens_on_one_Si": 16, "O_O_bonds": 0}, "structure_from_the_learned_potentials": {"cell_angstrom": [10.5, 10.5, 31.0], "elements": "Si Si O O O O Si Si O Si Si Si O O Si O O O O O Si Si Si O Si Si O O Si Si O Si O O O O O Si Si O O O O O O O O O O O Si O Si O O O Si O O O Si O O O O O O O O Si Si O O O O O O O O Hf Hf O Hf Hf O O Hf O O Hf Hf O O O Hf O O O O O O O Hf O O Hf Hf Hf Hf O O Hf Hf O O O Hf Hf O O O O O O Hf O O Hf Hf O O O O Hf O O Hf O O O Hf O Hf O O O Ba Ba Tl Tl Tl Ba Ba O O Tl Ba O Tl O O Ba O Tl O", "tags": "010100010111011111010101011000001110111100011011101101011010000110011010122222112222222112211212121211111112222112212221112122121212211111221111111111111111111111111", "positions_angstrom": [[0.085, 1.847, 6.352], [0.893, 7.874, 9.191], [5.733, 1.923, 9.014], [2.091, 1.268, 11.726], [9.48, 2.924, 5.721], [9.494, 8.159, 6.292], [8.336, 3.964, 6.348], [10.116, 10.474, 15.4], [6.788, 7.422, 6.062], [3.497, 1.535, 11.115], [6.895, 1.158, 9.833], [1.387, 1.199, 18.724], [6.843, 3.628, 5.773], [0.264, 5.672, 11.586], [5.222, 9.46, 10.483], [4.536, 2.027, 12.31], [6.437, 7.732, 14.092], [8.941, 7.486, 10.992], [8.656, 5.58, 6.243], [4.071, 7.034, 13.146], [0.212, 9.227, 6.643], [9.956, 4.221, 11.706], [4.4, 2.756, 8.62], [0.103, 3.193, 12.686], [8.275, 7.118, 6.724], [8.81, 6.655, 9.592], [0.877, 8.218, 10.785], [4.267, 8.167, 5.281], [3.259, 9.254, 6.031], [3.869, 7.798, 8.399], [1.657, 8.867, 5.92], [5.261, 3.991, 6.034], [5.277, 4.41, 14.99], [7.849, 5.392, 9.938], [0.727, 0.414, 14.319], [4.216, 2.88, 5.409], [5.518, 8.977, 12.002], [6.166, 3.153, 15.396], [7.189, 5.174, 11.414], [3.592, 2.823, 10.028], [1.594, 2.156, 5.803], [10.28, 0.24, 6.156], [2.362, 7.375, 8.827], [4.754, 8.12, 9.702], [0.003, 7.826, 13.231], [8.092, 7.309, 8.344], [8.401, 1.452, 9.313], [4.134, 0.157, 10.477], [6.965, 1.542, 11.443], [3.715, 9.208, 7.601], [6.058, 2.58, 12.338], [5.338, 2.053, 16.262], [5.203, 6.975, 5.96], [6.086, 3.982, 11.527], [8.313, 3.641, 7.928], [6.594, 2.504, 13.853], [5.568, 7.49, 12.771], [0.012, 2.103, 7.954], [10.361, 6.606, 9.007], [4.516, 6.73, 7.4], [3.172, 1.799, 6.08], [5.078, 5.465, 5.334], [3.427, 1.845, 7.691], [8.466, 4.694, 12.283], [9.828, 3.495, 10.176], [3.462, 0.288, 5.524], [4.916, 3.97, 7.646], [3.778, 0.21, 14.982], [6.582, 10.067, 9.805], [9.313, 2.744, 8.822], [10.4, 7.283, 11.766], [0.502, 9.185, 8.262], [5.795, 1.768, 20.944], [4.302, 4.357, 23.907], [1.825, 2.602, 25.664], [4.634, 6.107, 25.718], [9.884, 2.599, 25.719], [1.826, 6.104, 25.665], [2.527, 1.533, 17.627], [6.606, 7.952, 21.654], [3.192, 9.604, 24.191], [7.074, 9.605, 25.663], [5.779, 7.853, 25.293], [0.528, 4.349, 25.294], [4.302, 0.855, 23.907], [1.774, 7.854, 23.706], [0.527, 7.85, 25.293], [7.678, 8.261, 19.964], [5.928, 9.757, 16.918], [0.53, 0.85, 25.294], [8.442, 9.602, 24.191], [1.94, 4.576, 19.615], [2.992, 5.977, 22.099], [9.554, 0.851, 23.906], [9.105, 2.89, 17.309], [7.024, 7.85, 23.706], [0.502, 2.739, 21.698], [1.825, 9.602, 25.664], [2.934, 9.71, 22.042], [7.076, 6.105, 25.666], [3.032, 9.109, 17.046], [8.266, 9.421, 22.17], [1.947, 4.216, 21.565], [10.281, 4.494, 17.117], [0.269, 2.377, 18.816], [9.468, 7.715, 20.931], [9.399, 2.836, 20.403], [3.191, 6.106, 24.192], [5.777, 0.853, 25.294], [4.634, 9.603, 25.718], [7.072, 2.602, 25.663], [1.353, 8.507, 17.892], [4.246, 0.333, 16.935], [9.885, 6.1, 25.716], [1.774, 4.353, 23.708], [3.297, 2.796, 21.995], [8.441, 2.6, 24.192], [8.442, 6.101, 24.191], [4.632, 2.606, 25.719], [0.418, 9.049, 21.541], [10.127, 7.543, 18.976], [8.118, 2.629, 22.036], [9.552, 4.349, 23.907], [8.142, 2.147, 18.903], [3.192, 2.605, 24.191], [7.024, 0.852, 23.707], [9.297, 4.641, 19.623], [5.777, 4.354, 25.295], [7.377, 0.73, 21.637], [7.022, 4.354, 23.708], [5.337, 6.757, 20.886], [1.774, 0.855, 23.706], [9.553, 7.852, 23.904], [2.09, 7.739, 21.486], [8.755, 9.973, 14.693], [8.214, 6.502, 21.994], [4.174, 0.594, 20.906], [0.63, 10.283, 18.623], [4.303, 7.855, 23.905], [9.884, 9.6, 25.718], [0.798, 0.554, 21.73], [9.442, 0.737, 20.87], [0.393, 5.593, 18.775], [2.079, 1.057, 20.258], [2.457, 8.004, 19.599], [1.463, 6.562, 17.291], [6.309, 10.336, 14.358], [2.318, 8.784, 14.379], [8.786, 7.423, 15.01], [3.377, 3.895, 17.451], [4.932, 6.522, 15.629], [5.865, 4.312, 21.426], [10.206, 0.76, 12.02], [6.352, 6.479, 11.777], [0.174, 9.174, 16.25], [2.43, 2.152, 14.456], [8.329, 9.931, 18.077], [0.55, 6.368, 21.141], [0.863, 5.306, 15.19], [4.386, 0.073, 19.096], [9.71, 1.231, 16.401], [4.885, 7.984, 18.665], [7.594, 3.41, 16.129], [3.078, 4.923, 12.237], [5.717, 9.808, 21.528]]}, "structure_after_r2SCAN": {"cell_angstrom": [10.5, 10.5, 31.0], "elements": "Si Si O O O O Si Si O Si Si Si O O Si O O O O O Si Si Si O Si Si O O Si Si O Si O O O O O Si Si O O O O O O O O O O O Si O Si O O O Si O O O Si O O O O O O O O Si Si O O O O O O O O Hf Hf O Hf Hf O O Hf O O Hf Hf O O O Hf O O O O O O O Hf O O Hf Hf Hf Hf O O Hf Hf O O O Hf Hf O O O O O O Hf O O Hf Hf O O O O Hf O O Hf O O O Hf O Hf O O O Ba Ba Tl Tl Tl Ba Ba O O Tl Ba O Tl O O Ba O Tl O", "tags": "010100010111011111010101011000001110111100011011101101011010000110011010122222112222222112211212121211111112222112212221112122121212211111221111111111111111111111111", "positions_angstrom": [[0.085, 1.847, 6.352], [0.896, 7.877, 9.198], [5.733, 1.923, 9.014], [2.073, 1.226, 11.714], [9.48, 2.924, 5.721], [9.494, 8.159, 6.292], [8.336, 3.964, 6.348], [9.99, 10.724, 15.358], [6.788, 7.422, 6.062], [3.472, 1.521, 11.099], [6.899, 1.158, 9.823], [1.227, 1.62, 18.709], [6.843, 3.628, 5.773], [0.239, 5.68, 11.593], [5.234, 9.464, 10.475], [4.537, 2.011, 12.27], [6.454, 7.819, 14.155], [8.951, 7.521, 11.003], [8.656, 5.58, 6.243], [4.085, 7.196, 13.227], [0.212, 9.227, 6.643], [9.948, 4.224, 11.714], [4.4, 2.756, 8.62], [0.067, 3.178, 12.69], [8.275, 7.118, 6.724], [8.81, 6.683, 9.61], [0.89, 8.217, 10.787], [4.267, 8.167, 5.281], [3.259, 9.254, 6.031], [3.869, 7.798, 8.399], [1.657, 8.867, 5.92], [5.261, 3.991, 6.034], [5.193, 4.606, 14.65], [7.827, 5.44, 9.957], [0.712, 0.61, 14.383], [4.216, 2.88, 5.409], [5.585, 9.004, 11.988], [6.037, 3.381, 15.247], [7.178, 5.191, 11.433], [3.576, 2.811, 10.015], [1.594, 2.156, 5.803], [10.28, 0.24, 6.156], [2.362, 7.375, 8.827], [4.761, 8.118, 9.7], [0.039, 7.858, 13.234], [8.092, 7.309, 8.344], [8.399, 1.449, 9.29], [4.131, 0.143, 10.466], [6.973, 1.553, 11.428], [3.715, 9.208, 7.601], [6.039, 2.599, 12.286], [5.183, 2.391, 16.207], [5.203, 6.975, 5.96], [6.077, 3.99, 11.46], [8.313, 3.641, 7.928], [6.538, 2.581, 13.816], [5.6, 7.561, 12.827], [0.012, 2.103, 7.954], [10.355, 6.617, 9.012], [4.516, 6.73, 7.4], [3.172, 1.799, 6.08], [5.078, 5.465, 5.334], [3.427, 1.845, 7.691], [8.452, 4.688, 12.285], [9.809, 3.511, 10.171], [3.462, 0.288, 5.524], [4.916, 3.97, 7.646], [3.756, 0.413, 14.963], [6.585, 10.068, 9.773], [9.313, 2.744, 8.822], [10.416, 7.293, 11.777], [0.502, 9.185, 8.262], [5.544, 2.18, 20.913], [4.043, 4.81, 23.938], [1.567, 3.055, 25.696], [4.376, 6.56, 25.75], [9.626, 3.053, 25.75], [1.567, 6.557, 25.696], [2.405, 1.973, 17.643], [6.408, 8.372, 21.674], [2.933, 10.057, 24.223], [6.816, 10.058, 25.694], [5.521, 8.306, 25.324], [0.269, 4.802, 25.325], [4.043, 1.308, 23.939], [1.516, 8.308, 23.737], [0.268, 8.303, 25.324], [7.498, 8.631, 19.987], [5.814, 10.114, 16.943], [0.272, 1.303, 25.326], [8.184, 10.056, 24.222], [1.732, 4.958, 19.634], [2.771, 6.42, 22.133], [9.296, 1.304, 23.938], [8.94, 3.215, 17.175], [6.766, 8.303, 23.737], [0.251, 3.147, 21.682], [1.567, 10.055, 25.696], [2.699, 10.153, 22.066], [6.817, 6.558, 25.697], [2.875, 9.452, 17.033], [8.031, 9.87, 22.194], [1.663, 4.683, 21.608], [10.036, 4.887, 17.142], [0.062, 2.756, 18.769], [9.279, 8.091, 20.96], [9.154, 3.256, 20.367], [2.932, 6.559, 24.223], [5.518, 1.306, 25.325], [4.375, 10.056, 25.75], [6.814, 3.055, 25.694], [1.21, 8.874, 17.921], [4.13, 0.665, 16.898], [9.626, 6.554, 25.748], [1.516, 4.806, 23.74], [3.031, 3.294, 22.034], [8.182, 3.053, 24.224], [8.183, 6.554, 24.222], [4.373, 3.06, 25.751], [0.195, 9.484, 21.524], [9.966, 7.933, 18.99], [7.878, 3.06, 22.023], [9.293, 4.802, 23.939], [7.957, 2.645, 18.78], [2.933, 3.058, 24.222], [6.766, 1.305, 23.738], [9.142, 5.123, 19.778], [5.518, 4.807, 25.326], [7.126, 1.164, 21.669], [6.763, 4.808, 23.74], [5.136, 7.184, 20.898], [1.516, 1.308, 23.738], [9.294, 8.305, 23.936], [1.898, 8.19, 21.52], [8.756, 10.212, 14.448], [7.996, 6.943, 22.052], [3.967, 0.95, 20.874], [0.516, 10.687, 18.567], [4.044, 8.308, 23.936], [9.626, 10.054, 25.749], [0.558, 1.002, 21.737], [9.195, 1.158, 20.829], [0.192, 5.973, 18.782], [1.872, 1.484, 20.262], [2.297, 8.42, 19.635], [1.334, 6.92, 17.326], [6.247, 10.438, 14.368], [2.28, 9.002, 14.393], [8.824, 7.603, 15.041], [3.504, 4.139, 17.97], [4.921, 6.587, 15.638], [5.55, 4.726, 21.502], [10.14, 0.751, 12.058], [6.343, 6.478, 11.871], [-0.062, 9.445, 16.298], [2.318, 2.375, 14.377], [8.249, 10.317, 18.183], [0.375, 6.794, 21.192], [0.963, 5.546, 15.346], [4.195, 0.401, 19.083], [9.489, 1.496, 16.303], [4.74, 8.297, 18.627], [7.433, 3.755, 15.994], [3.288, 4.984, 12.432], [5.496, 10.22, 21.553]]}, "run_times": ["melt and quench of 2 cells with the learned potential PET-MAD, 64 runs (165 atoms): 3,746 to 5,618 s each on 4 vCPUs (AMD EPYC).", "r²SCAN relaxation, 124 runs (165 atoms): 135 to 843 s each on 16 vCPUs (AMD EPYC, Intel Xeon).", "HSE06 single point, 4 runs (165 atoms): 507 to 550 s each on 16 vCPUs (AMD EPYC)."]}